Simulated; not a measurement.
{"material": "amorphous SiO₂/largely crystalline HfO₂ with an oxide layer of 75% Sr and 25% Al", "family": "dipole layers between amorphous silica and largely crystalline hafnia", "design": {"dopant": "Al", "codopant": "Sr", "share": 75}, "added_cations_1e14_per_cm2": {"Al": 1.81, "Sr": 5.44}, "method": "Learned potentials made this structure. NEP89 quenched the two films, and PET-MAD relaxed them, and then, with every mass set to 25 u, melted the middle of the stack at 5000 K, held it at 3200 K for 4.5 ps, cooled it to 1400 K in 9 ps and then to 100 K, and relaxed it. r²SCAN at 500 eV (PAW, Γ point, dipole correction) then relaxed it for up to 12 steps, towards 0.12 eV/Å. Atoms tagged 0 stayed where the potentials put them, and those tagged 2 moved as one body. The undoped stacks' and crystalline oxides' values were calculated beforehand in the DFT code, with the same PAW files. A threshold shift is the vacuum step of a blank, which is the same stack with a layer of HfO₂, less this stack's.", "check_against_measurements": "This method missed its check: for six elements, differences between mean shifts were 0.32 V off, where 0.25 was allowed and predicting no change gives 0.44. That supports a large change's direction, and not its size. The other quantities are unchecked. Measured with Al alone, in other stacks: +40 mV for each 10¹⁴/cm² (Suarez-Segovia et al., IEEE Electron Device Letters), and +0.12 V for 0.56 nm of its oxide (Zheng et al., IEEE Transactions on Electron Devices, 2022). Measured with Sr alone, in other stacks: the most negative of five caps of unknown dose (Kirsch et al., Applied Physics Letters, 2008), whose shifts were 0.25 to 0.6 V in size (Sivasubramani et al., VLSI Symposium 2007).", "limits": "There is no silicon channel, gate metal or fixed charge, and the layer was put at the interface by hand. The potentials have no explicit long-range electrostatics. PET-MAD's energies favour large dipoles more than r²SCAN's do, so it probably exaggerates differences between layers. The slab's free faces can set its gap. The melt's height is fixed by an assumed volume for each oxide, which the added thickness mostly repeats.", "note": "This is one small glass. Its step scatters from glass to glass by 0.6 to 1.2 V, depending on the layer, so only the mean of many is a prediction. A state's shares are as the DFT code divides it among the atoms, and another division would give other shares.", "zero_of_the_shifts": "The blank only adds HfO₂ to HfO₂, which should shift nothing, yet its vacuum step lies 0.26 ± 0.05 V from that of the stack with no layer, for an unknown cause. So the zero of these shifts is unsure by about that much, and those from the blank were mostly more negative than the measured ones.", "threshold_shift_of_all_cells_V": {"mean": -0.864, "standard_error": 0.083, "cells": 128, "mean_from_the_stack_with_no_layer": -0.599}, "r2SCAN": {"vacuum_step_hafnia_less_silica_eV": -0.536, "slab_gap_eV": 4.072, "highest_filled_state_shares": {"O": 0.93, "Si": 0.01, "Hf": 0.01, "Sr": 0.03, "Al": 0.02}, "lowest_empty_state_shares": {"O": 0.41, "Si": 0.0, "Hf": 0.58, "Sr": 0.01, "Al": 0.0}, "threshold_shift_V": -0.414, "largest_force_left_eV_per_angstrom": 0.235, "dopants": {"Al": {"effective_coordination_number": 4.24, "oxygen_bond_angstrom": 1.805, "share_of_its_oxygens_on_Si": 0.38, "share_of_its_oxygens_on_Hf": 0.5}, "Sr": {"effective_coordination_number": 4.76, "oxygen_bond_angstrom": 2.503, "share_of_its_oxygens_on_Si": 0.79, "share_of_its_oxygens_on_Hf": 0.25}}, "Si_O_Si_bridges": 41, "oxygens_on_one_Si": 14, "O_O_bonds": 0}, "structure_from_the_learned_potentials": {"cell_angstrom": [10.5, 10.5, 29.0], "elements": "O O O O Si O O Si O O O Si O O Si O O Si O O O O O O O O O O Si O Si O Si O O Si O Si O O O O Si O Si O O Si O O Si Si Si O O Si O O O O O Si Si O Si Si O Si Si Si O O O O O O O O O O Hf Hf Hf Hf Hf O Hf O O Hf Hf O O O O O O O O Hf O O O Hf Hf O Hf O O Hf Hf O Hf O O Hf O O O O O O Hf O O Hf Hf Hf O O Hf Hf Hf O Hf O O O O O O O O O Sr O O Sr O O O Sr O Sr O O Al Al O Sr Sr", "tags": "01000010101100001000110010110110011101110110101010101000111111100011011021212121222121112212122222112212122111122221211112211211211122221111122111111111111111111", "positions_angstrom": [[1.927, 1.31, 7.682], [8.749, 7.925, 13.094], [3.949, 4.829, 5.911], [0.362, 1.265, 5.561], [1.901, 1.433, 6.049], [4.692, 8.739, 5.427], [8.867, 9.801, 9.841], [2.369, 4.428, 6.041], [1.228, 0.538, 12.031], [0.579, 6.617, 7.484], [0.849, 3.175, 12.699], [5.832, 5.413, 11.931], [9.398, 4.539, 7.262], [5.057, 4.369, 8.111], [8.849, 8.543, 6.106], [2.846, 0.21, 5.534], [1.504, 0.834, 15.291], [0.757, 1.27, 8.798], [10.086, 7.746, 5.385], [2.122, 8.178, 5.906], [8.848, 9.76, 15.979], [10.134, 6.234, 11.784], [7.41, 8.107, 5.474], [7.438, 3.297, 8.487], [5.323, 2.398, 9.685], [5.612, 6.641, 6.72], [4.538, 7.917, 9.52], [2.259, 6.564, 10.673], [5.364, 5.053, 6.68], [9.371, 1.619, 12.116], [4.979, 1.102, 10.599], [6.166, 9.104, 7.545], [8.04, 3.655, 7.01], [3.401, 1.004, 10.845], [0.235, 5.16, 9.588], [9.128, 8.343, 9.335], [9.86, 1.13, 7.994], [1.036, 1.817, 16.482], [5.939, 1.157, 11.848], [0.472, 2.265, 10.055], [2.357, 2.89, 5.487], [7.526, 1.46, 14.883], [8.609, 6.925, 11.859], [6.804, 4.389, 6.199], [2.225, 10.368, 10.918], [1.598, 4.3, 7.496], [2.956, 8.955, 11.295], [5.981, 8.136, 6.237], [6.759, 9.468, 14.292], [1.528, 5.65, 5.286], [5.312, 9.324, 15.069], [9.491, 1.085, 6.406], [6.004, 3.761, 9.236], [8.904, 10.156, 5.955], [3.611, 9.394, 7.733], [0.962, 7.053, 5.967], [5.443, 4.33, 13.016], [1.338, 10.408, 9.562], [8.214, 7.329, 10.314], [0.144, 7.834, 9.758], [6.204, 4.772, 10.449], [7.482, 10.497, 15.492], [3.615, 7.498, 10.812], [8.875, 8.168, 7.68], [4.966, 9.235, 8.624], [0.256, 5.11, 8.0], [4.697, 6.637, 11.722], [0.41, 2.017, 11.74], [3.306, 9.262, 6.133], [0.625, 6.473, 10.495], [5.446, 10.404, 9.597], [8.444, 2.309, 6.186], [2.536, 6.663, 23.652], [2.414, 0.298, 20.05], [2.532, 1.414, 23.655], [2.432, 2.884, 19.515], [6.034, 9.103, 23.711], [9.718, 2.882, 19.266], [4.281, 1.453, 21.701], [2.466, 8.046, 19.684], [9.534, 5.292, 22.18], [4.284, 2.706, 23.285], [0.785, 7.955, 23.282], [9.357, 4.315, 17.508], [7.783, 7.956, 23.282], [2.72, 5.984, 16.428], [0.654, 6.843, 19.523], [9.6, 0.326, 19.943], [7.783, 1.456, 21.7], [0.784, 2.705, 23.283], [0.815, 1.738, 19.674], [2.535, 9.103, 23.714], [9.492, 8.127, 19.753], [0.786, 4.177, 21.894], [0.78, 1.454, 21.699], [2.534, 3.854, 23.712], [9.533, 6.66, 23.653], [7.781, 6.705, 21.698], [5.121, 7.752, 15.445], [2.513, 9.53, 18.328], [6.032, 6.662, 23.652], [9.534, 3.851, 23.706], [4.186, 0.359, 18.206], [2.536, 0.042, 22.186], [9.348, 9.542, 18.24], [6.034, 1.413, 23.655], [6.034, 5.292, 22.182], [7.629, 3.156, 17.856], [9.494, 5.644, 20.082], [7.81, 6.952, 19.59], [4.244, 1.832, 19.549], [7.784, 9.428, 21.895], [6.034, 0.042, 22.185], [9.535, 9.1, 23.706], [6.035, 3.854, 23.709], [7.889, 1.848, 19.517], [4.282, 6.703, 21.696], [9.254, 5.235, 15.728], [4.362, 8.357, 18.076], [0.946, 0.737, 17.821], [6.032, 5.571, 20.087], [4.284, 4.176, 21.895], [4.284, 7.954, 23.282], [7.729, 0.422, 18.165], [6.089, 2.862, 19.873], [7.784, 2.706, 23.283], [6.016, 9.654, 18.506], [6.109, 4.347, 18.47], [4.284, 9.426, 21.896], [2.639, 5.556, 19.843], [2.731, 4.536, 17.922], [4.32, 6.98, 19.653], [9.536, 0.041, 22.183], [0.788, 9.428, 21.896], [2.534, 5.291, 22.182], [7.784, 4.178, 21.894], [6.001, 0.37, 20.083], [4.646, 5.877, 17.914], [6.029, 10.156, 16.374], [7.686, 8.385, 18.017], [2.066, 3.021, 16.783], [9.534, 1.409, 23.655], [0.783, 6.702, 21.698], [0.605, 8.453, 17.927], [0.732, 7.017, 15.689], [4.438, 3.306, 18.006], [2.735, 8.794, 16.376], [9.875, 9.958, 13.4], [6.048, 8.115, 19.916], [7.732, 5.661, 18.0], [7.341, 5.983, 12.409], [7.993, 1.288, 10.212], [4.07, 10.144, 14.467], [5.244, 2.122, 13.861], [10.102, 2.597, 16.364], [1.232, 8.76, 14.142], [2.337, 9.787, 14.938], [3.893, 7.279, 16.653], [0.617, 5.382, 18.028], [9.347, 3.27, 14.095], [7.555, 6.972, 15.005]]}, "structure_after_r2SCAN": {"cell_angstrom": [10.5, 10.5, 29.0], "elements": "O O O O Si O O Si O O O Si O O Si O O Si O O O O O O O O O O Si O Si O Si O O Si O Si O O O O Si O Si O O Si O O Si Si Si O O Si O O O O O Si Si O Si Si O Si Si Si O O O O O O O O O O Hf Hf Hf Hf Hf O Hf O O Hf Hf O O O O O O O O Hf O O O Hf Hf O Hf O O Hf Hf O Hf O O Hf O O O O O O Hf O O Hf Hf Hf O O Hf Hf Hf O Hf O O O O O O O O O Sr O O Sr O O O Sr O Sr O O Al Al O Sr Sr", "tags": "01000010101100001000110010110110011101110110101010101000111111100011011021212121222121112212122222112212122111122221211112211211211122221111122111111111111111111", "positions_angstrom": [[1.927, 1.31, 7.682], [8.623, 7.835, 12.972], [3.949, 4.829, 5.911], [0.362, 1.265, 5.561], [1.901, 1.433, 6.049], [4.692, 8.739, 5.427], [8.816, 9.697, 9.98], [2.369, 4.428, 6.041], [1.245, 0.713, 11.929], [0.579, 6.617, 7.484], [0.684, 3.379, 12.554], [5.737, 5.382, 11.914], [9.398, 4.539, 7.262], [5.057, 4.369, 8.111], [8.849, 8.543, 6.106], [2.846, 0.21, 5.534], [1.128, 0.958, 14.642], [0.757, 1.27, 8.798], [10.086, 7.746, 5.385], [2.122, 8.178, 5.906], [8.539, 10.004, 15.317], [10.116, 6.212, 11.769], [7.41, 8.107, 5.474], [7.438, 3.297, 8.487], [5.33, 2.195, 9.334], [5.612, 6.641, 6.72], [4.526, 7.854, 9.422], [2.244, 6.564, 10.669], [5.364, 5.053, 6.68], [9.325, 1.74, 11.797], [4.889, 1.127, 10.491], [6.166, 9.104, 7.545], [8.04, 3.655, 7.01], [3.304, 1.018, 10.555], [0.222, 5.16, 9.584], [9.112, 8.296, 9.331], [9.86, 1.13, 7.994], [0.722, 2.044, 15.771], [5.719, 1.479, 11.77], [0.604, 2.382, 9.947], [2.357, 2.89, 5.487], [7.153, 1.726, 14.384], [8.528, 6.819, 11.76], [6.804, 4.389, 6.199], [2.163, 10.391, 10.84], [1.598, 4.3, 7.496], [2.964, 8.991, 11.143], [5.981, 8.136, 6.237], [6.504, 9.702, 13.601], [1.528, 5.65, 5.286], [5.024, 9.508, 14.319], [9.491, 1.085, 6.406], [5.951, 3.656, 9.195], [8.904, 10.156, 5.955], [3.611, 9.394, 7.733], [0.962, 7.053, 5.967], [5.313, 4.516, 13.153], [1.191, 10.366, 9.539], [8.21, 7.191, 10.195], [0.134, 7.822, 9.752], [5.986, 4.505, 10.532], [7.163, 10.72, 14.847], [3.604, 7.511, 10.73], [8.875, 8.168, 7.68], [4.966, 9.235, 8.624], [0.256, 5.11, 8.0], [4.691, 6.655, 11.633], [0.389, 2.169, 11.614], [3.306, 9.262, 6.133], [0.621, 6.466, 10.479], [5.461, 10.274, 9.735], [8.444, 2.309, 6.186], [2.19, 6.962, 22.913], [2.107, 0.598, 19.323], [2.186, 1.713, 22.916], [2.077, 3.17, 18.736], [5.688, 9.402, 22.972], [9.362, 3.14, 18.615], [3.935, 1.752, 20.962], [2.145, 8.33, 18.988], [9.189, 5.591, 21.442], [3.939, 3.005, 22.546], [0.44, 8.254, 22.544], [9.051, 4.587, 16.939], [7.437, 8.255, 22.543], [2.406, 6.2, 15.643], [0.342, 7.134, 18.771], [9.257, 0.596, 19.214], [7.438, 1.755, 20.961], [0.439, 3.004, 22.544], [0.479, 2.012, 18.946], [2.189, 9.403, 22.975], [9.126, 8.389, 19.037], [0.44, 4.476, 21.156], [0.434, 1.754, 20.96], [2.189, 4.154, 22.973], [9.187, 6.959, 22.914], [7.436, 7.004, 20.959], [4.812, 7.957, 14.73], [2.168, 9.785, 17.599], [5.687, 6.961, 22.914], [9.189, 4.15, 22.967], [3.865, 0.626, 17.457], [2.191, 0.341, 21.447], [9.03, 9.797, 17.54], [5.688, 1.712, 22.916], [5.688, 5.591, 21.443], [7.296, 3.414, 17.175], [9.134, 5.896, 19.28], [7.454, 7.222, 18.858], [3.887, 2.091, 18.808], [7.438, 9.728, 21.156], [5.688, 0.341, 21.446], [9.189, 9.399, 22.967], [5.689, 4.153, 22.97], [7.521, 2.095, 18.793], [3.936, 7.002, 20.957], [8.983, 5.416, 15.136], [4.022, 8.6, 17.351], [0.653, 0.994, 17.132], [5.691, 5.851, 19.351], [3.938, 4.476, 21.156], [3.938, 8.253, 22.544], [7.372, 0.658, 17.442], [5.723, 3.141, 19.166], [7.439, 3.005, 22.544], [5.661, 9.907, 17.792], [5.752, 4.594, 17.757], [3.938, 9.726, 21.157], [2.326, 5.835, 19.115], [2.396, 4.789, 17.154], [3.972, 7.234, 18.917], [9.19, 0.341, 21.444], [0.442, 9.727, 21.157], [2.189, 5.59, 21.443], [7.438, 4.477, 21.155], [5.654, 0.662, 19.344], [4.296, 6.123, 17.179], [5.683, 10.344, 15.655], [7.346, 8.613, 17.254], [1.802, 3.229, 15.982], [9.189, 1.709, 22.916], [0.438, 7.002, 20.959], [0.297, 8.744, 17.289], [0.495, 6.734, 14.329], [4.12, 3.531, 17.238], [2.415, 9.032, 15.671], [9.588, 9.984, 12.838], [5.71, 8.401, 19.192], [7.359, 5.935, 17.247], [7.321, 5.806, 12.219], [7.853, 1.202, 10.053], [3.759, 10.322, 13.748], [4.765, 2.347, 13.84], [9.796, 2.836, 15.777], [1.032, 8.839, 13.362], [2.008, 9.957, 14.217], [3.529, 7.528, 15.909], [0.362, 5.583, 17.354], [8.814, 3.457, 13.595], [7.301, 7.209, 14.965]]}, "run_times": ["melt and quench of 2 cells with the learned potential PET-MAD, 64 runs (161 atoms): 2,512 to 5,317 s each on 4 vCPUs (AMD EPYC, Intel Xeon).", "r²SCAN relaxation, 128 runs (161 atoms): 124 to 1,238 s each on 16 vCPUs (AMD EPYC, Intel Xeon).", "HSE06 single point, 4 runs (161 atoms): 548 to 778 s each on 16 vCPUs (AMD EPYC, Intel Xeon)."]}